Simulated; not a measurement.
{"formula": "Ti4SnO10", "space_group": "P-1", "property": "lattice thermal conductivity", "of": {"temperature_K": 300}, "method": {"name": "harmonic phonons by finite displacements in r²SCAN", "program": "Our DFT code for the forces and phonopy 4.13 for the interpolation, with our own scripts for the force constants and sums", "known_error": "In our tests of r²SCAN, 11 of 136 crystals with a measured structure had an imaginary mode, and in 7 crystals whose lowest mode was at 20i to 73i cm⁻¹, VASP's lay within 9 cm⁻¹ of it."}, "notes": ["The values leave out spin–orbit coupling.", "The remaining notes are on the crystal's structure and ground state.", "The gap in r²SCAN is typically 20 to 30% too narrow, by our tests."], "caution": "Some of these results are doubtful; see the notes after them.", "structure": {"cell": {"a": 4.641, "b": 5.525, "c": 12.885, "alpha": 101.91, "beta": 90.05, "gamma": 90.03}, "sites": [["Ti", "1a", 0, 0, 0], ["Ti", "1e", 0.5, 0.5, 0], ["Ti", "2i", 0.0006, 0.5774, 0.4009], ["Ti", "2i", 0.4835, 0.9136, 0.5986], ["Ti", "2i", 0.4972, 0.2968, 0.1996], ["Sn", "2i", 0.0023, 0.7988, 0.2011], ["O", "2i", 0.1949, 0.3458, 0.4625], ["O", "2i", 0.1959, 0.1449, 0.6542], ["O", "2i", 0.2004, 0.5324, 0.265], ["O", "2i", 0.1998, 0.7443, 0.0555], ["O", "2i", 0.1988, 0.9362, 0.8642], ["O", "2i", 0.3018, 0.2481, 0.0624], ["O", "2i", 0.2985, 0.6488, 0.6614], ["O", "2i", 0.3084, 0.8442, 0.4604], ["O", "2i", 0.3179, 0.0449, 0.2625], ["O", "2i", 0.3171, 0.4443, 0.8607]], "relaxed_in": "r²SCAN", "starting_structure": "a calculated one from the Materials Project"}, "values": {"conductivity_W_per_m_K": null}, "ground_state": {"method": "r²SCAN", "program": "our DFT code", "energy_above_hull_meV_per_atom": 30, "magnetic_order": "none"}, "notes_on_the_results": {"notes": ["No conductivity was calculated, since the Boltzmann equation needs every phonon to be real.", "There are imaginary modes at 8 of the 8 wavevectors that were calculated. The lowest calculated mode is 97i cm⁻¹ at Γ. It has 87% of its kinetic energy on Ti. Ti moves furthest. So the crystal would distort at 0 K, unless zero-point motion prevents it. Heat can make such a structure stable, which harmonic phonons can't show."]}, "run_times": {"this_property": ["Our DFT code, r²SCAN single point, 425 runs: from 15 s (30 atoms, 96 k-points) to 1.9 min (60 atoms, 48 k-points) on 16 vCPUs, summing to 6.4 h.", "Our DFT code, r²SCAN DFPT permittivity and Born charges with their ground state (30 atoms, 48 k-points, further k-points of its own for the field's response): 31 s on 16 vCPUs (AMD EPYC).", "phonopy, phonon spectrum and thermal properties from given force constants (30 atoms): 13 s on 4 vCPUs (AMD EPYC).", "phonopy, phonon density of states from given force constants (30 atoms): 5 s on 4 vCPUs (AMD EPYC).", "Together these used 102 vCPU-hours."]}}